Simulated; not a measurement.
{"formula": "Sc2AgSn4", "space_group": "I4/mmm", "property": "plasma frequency and Fermi velocity", "method": {"name": "r²SCAN", "program": "The DFT code and BoltzTraP2 26.3.1", "known_error": "In our tests on 28 metals, its plasma frequencies missed the measured ones by 13% in the median and were mostly too high, most of all in the magnets Fe and FeSn, at 1.7 and 2.6 times the measured."}, "notes": ["BoltzTraP2 interpolated the bands from 726 irreducible k-points. The sums over the Fermi surface are at 300 K, without spin–orbit coupling. The plasma frequency is Drude's, unscreened. All electrons are taken to have one mean free path λ, which isn't calculated. Correlations that make electrons heavier are left out.", "The remaining notes are on the crystal's structure and ground state.", "r²SCAN puts grey tin, the reference for Sn, about 0.1 eV per atom too far below white tin, the metal (against the real difference in Mehl et al., arXiv:2010.07168). So a metal's formation energy can be about 0.1 eV too high for each Sn atom, as our fit to measured intermetallics also finds, with a wide scatter. That changes its energy above the hull only where elemental Sn is a competing phase."], "structure": {"cell": {"a": 6.256, "c": 8.556}, "sites": [["Sc", "4c", 0, 0.5, 0], ["Ag", "2a", 0, 0, 0], ["Sn", "8f", 0.25, 0.25, 0.25]], "relaxed_in": "r²SCAN", "starting_structure": "a calculated one from the Alexandria database"}, "values": {"plasma_frequency_eV": 5.36, "rms_fermi_velocity_1e5_m_per_s": 7.74, "resistivity_times_mean_free_path_1e-16_ohm_m2": 14.4, "lowest_plasma_frequency_eV": 4.6, "highest_plasma_frequency_eV": 5.7, "resistivity_times_mean_free_path_along_best_axis_1e-16_ohm_m2": 13.4, "resistivity_times_mean_free_path_along_worst_axis_1e-16_ohm_m2": 17.0}, "ground_state": {"method": "r²SCAN", "program": "dft", "energy_above_hull_meV_per_atom": 83, "magnetic_order": "none"}, "notes_on_the_results": {"notes": ["The plasma frequency is 5.70 eV in the ab plane and 4.60 along c, with a root mean square of 5.36. On their own k-mesh, these sums have 0.44 states per eV and atom at the Fermi level.", "The resistivity times λ is 13.4 × 10⁻¹⁶ Ω m² in the ab plane and 17.0 along c, with a harmonic mean of 14.4."]}, "run_times": {"this_property": ["r²SCAN single point with band energies, 2 runs (7 atoms, 7×7×7 k-mesh): 9 s (bands at 50 k-points) and 14 s (bands at 126 k-points) on 4 vCPUs (AMD EPYC).", "r²SCAN single point with band energies, 5 runs (7 atoms, 7×7×7 k-mesh): from 7 s (bands at 288 k-points) to 16 s (bands at 320 k-points) on 16 vCPUs (AMD EPYC), summing to 60 s.", "BoltzTraP2, band interpolation and Boltzmann transport, 4 runs (7 atoms, 4 bands): from 6 s (50 irreducible k-points) to 10 s (726 irreducible k-points) on 4 vCPUs (AMD EPYC), summing to 30 s.", "Together these used 20 vCPU-minutes."]}}